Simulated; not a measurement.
{"formula": "Na2Ca3B5O8(SO4)2(OH)2Cl", "space_group": "C2/c", "property": "point defect", "of": {"defect": "Cl vacancy"}, "method": {"name": "r²SCAN supercell at one k-point, searched from several starting structures in PBEsol, corrected for its size, and set against HSE06's band edges", "program": "VASP 6.6.1, with our DFT code for the band edges and the permittivity, and pydefect 0.10.1 for the correction", "known_error": "Seven anion vacancies' levels were 0.6 eV from measured ones on average; formation energies were 0.5 eV off for Schottky and Frenkel pairs, nearly all in halides, and a like calculation of neutral oxygen vacancies was 0.8 eV off."}, "notes": ["Charges from +1 to −1 were calculated, in a supercell of 198 atoms whose images lie 10.1 Å apart. There, at one mean-value k-point, away from Γ, VASP relaxed eight defect structures with PBEsol, and then, with r²SCAN, the best at each charge that the defect held. A relaxation stops, often at its first step in the second functional, once it is predicted to gain under 4 meV more in the first or 8 meV in the second, and that gain is counted. One that runs out of steps may have up to 50 meV left. The size correction (after Kumagai and Oba) uses a static permittivity of 6.8 to 7.9 by axis.", "The remaining notes are on the crystal's structure and ground state.", "The gap in r²SCAN is typically 20 to 30% too narrow, by our tests."], "caution": "Some of these results are doubtful; see the notes after them.", "structure": {"cell": {"a": 10.088, "b": 7.825, "c": 18.704, "beta": 92.82}, "sites": [["Na", "8f", 0.157, 0.2775, 0.0764], ["Ca", "4e", 0, 0.3928, 0.25], ["Ca", "8f", 0.0879, 0.2595, 0.5975], ["H", "8f", 0.1523, 0.0551, 0.423], ["B", "4e", 0, 0.8067, 0.25], ["B", "8f", 0.1658, 0.0137, 0.8175], ["B", "8f", 0.2397, 0.2694, 0.7496], ["S", "8f", 0.1376, 0.477, 0.4223], ["Cl", "4a", 0, 0, 0], ["O", "8f", 0.0128, 0.4548, 0.3759], ["O", "8f", 0.0397, 0.1017, 0.8151], ["O", "8f", 0.1105, 0.3114, 0.7297], ["O", "8f", 0.1352, 0.345, 0.9499], ["O", "8f", 0.1383, 0.3542, 0.4809], ["O", "8f", 0.154, 0.1425, 0.2725], ["O", "8f", 0.22, 0.0338, 0.3891], ["O", "8f", 0.2291, 0.3709, 0.2096], ["O", "8f", 0.2471, 0.0446, 0.6223]], "relaxed_in": "r²SCAN", "starting_structure": "a calculated one from the Materials Project"}, "values": {"host_band_gap_eV": 7.51, "stable_charges": [1, -1], "transition_levels": [{"charges": "+1/-1", "above_valence_band_eV": 5.0, "below_conduction_band_eV": 2.5}], "formation_energy_with_fermi_level_at_valence_band_top_eV": {"+1": -2.59, "0": 3.12, "-1": 7.42}, "formation_energy_with_fermi_level_in_mid_gap_eV": 1.17, "growth_for_these_energies": {"favours_the_defect": "most", "chemical_potentials_from_elements_at_0_K_eV": {"Cl": -1.71}, "in_equilibrium_with": ["H₂ gas at 1000 K and 1 bar", "solid NaCl from the Materials Project", "solid CaSO₄ from the Materials Project", "solid CaB₃O₅(OH) from the Materials Project", "solid Na₂Ca(SO₄)₂ from the Materials Project"]}, "opposite_growth": {"chemical_potentials_from_elements_at_0_K_eV": {"Cl": -1.2}, "in_equilibrium_with": ["Cl₂ gas at 1000 K and 1 bar"], "adds_to_formation_energy_eV": 0.51}}, "ground_state": {"method": "r²SCAN", "program": "our DFT code", "energy_above_hull_meV_per_atom": 0, "magnetic_order": "none"}, "notes_on_the_results": {"notes": ["Aligned by the mean electrostatic potential, HSE06's valence-band top lies 0.85 eV below r²SCAN's, and its conduction-band bottom 0.30 eV above r²SCAN's, whose gap is 6.36 eV with the supercell's settings. Unless it is said below, a deep level stays put while those edges move, so its depth changes by that edge's shift.", "The level (+1/−1) takes more than one electron at once (negative U), and there the charge 0 lies 0.70 eV higher.", "At a charge of +1, its 2 nearest H (at first 2.20 Å away) move about 0.25 Å outwards. At a charge of −1, one H atom nearby moves 2.7 Å, into the empty site, and then has 1 H at 1.53 Å.", "Cl₂, H₂ and O₂ are taken as no richer than at 1000 K and 1 bar, and all else is at 0 K. With the Fermi level less than 2.59 eV above the valence-band top, or less than 0.08 eV below the conduction-band bottom, its energy is below zero, so it would form until it had pushed the Fermi level back.", "Only the nearest neighbours are listed, so longer bonds may be left out. HSE06 often makes so wide a gap too narrow, by a few tenths of an eV or, in the widest, by over 2 eV, so levels may lie further from one edge or both than is given, and one just inside the true gap may be missed. The edges' error also passes into the formation energies of charged states, and of those with a shallow or localised carrier."]}, "run_times": {"this_property": ["Our DFT code, r²SCAN single point (66 atoms, 16 k-points): 10 s on 16 vCPUs (AMD EPYC).", "Our DFT code, HSE06 single point with band energies (66 atoms, 9 k-points, bands at 1 k-point): 3.3 min on 16 vCPUs (AMD EPYC).", "Our DFT code, r²SCAN single point with band energies (66 atoms, 30 k-points, bands at 4 k-points): 13 s on 16 vCPUs (AMD EPYC).", "Our DFT code, r²SCAN DFPT Γ-point phonons, permittivity and Born charges with their ground state (66 atoms, 16 k-points, further k-points of its own for the field's response): 4.1 min on 16 vCPUs (AMD EPYC).", "pydefect, finite-size charge corrections, 8 runs: 3 to 5 s each on 4 vCPUs, summing to 31 s.", "Its runs, timed or not, include those on the perfect crystal, and any on an element, but not those behind its hull of competing phases."]}}